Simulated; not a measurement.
{"formula": "MgIrZn", "space_group": "Imma", "property": "magnetic moments under pressure", "method": {"name": "r²SCAN, from cells of slightly less and more volume with the shape and atoms relaxed, at 0 K", "program": "dft", "known_error": "In our tests of r²SCAN on three strongly magnetic metals, the net moment's fall with pressure was within 12% of the measured one in two of them, but three times too small in YFe₂, and in 29 crystals whose d ln m/d ln V was 1 or more, another meta-GGA found no magnetic order in half, and typically differed by a factor of two in the rest."}, "notes": ["The values leave out spin–orbit coupling."], "caution": "The crystal's structure or ground state is in some doubt; see the notes after the results.", "values": {"log_moment_slope_with_log_volume": 7.82, "hydrostatic_bulk_modulus_GPa": 137}, "structure": {"cell": {"a": 4.922, "b": 5.488, "c": 6.956}, "sites": [["Mg", "4e", 0, 0.25, 0.6381], ["Ir", "4a", 0, 0, 0], ["Zn", "4c", 0.25, 0.25, 0.25]], "relaxed_in": "r²SCAN", "starting_structure": "a calculated one from the Open Quantum Materials Database"}, "ground_state": {"method": "r²SCAN", "program": "dft", "energy_above_hull_meV_per_atom": 0, "magnetic_order": "antiferromagnetic", "kind_of_order_is_decided_in_this_method": false}, "notes_on_the_results": {"notes": ["With 2% less and more volume (steps of 0.02 in ln V), and the shape and atoms relaxed, in the same magnetic order, the pressure changes by +2.87 and −2.63 GPa, which is a bulk modulus of 137 GPa. Each 1% of volume changes a by 0.48%, b by 0.17% and c by 0.35%.", "The integral of the spin density's size, which is 0.08 μB per atom, changes by −17.75% when squeezed and by +13.51% when stretched, so d ln m/d ln V is 7.82.", "The remaining notes are on the crystal's structure and ground state.", "The magnetic order is undecided, since the lowest states are too close to rank with confidence. DFT often gives a metal weak moments that the real one lacks, so this one's may not be real.", "Spin–orbit coupling takes the ground state's density of states at the Fermi level from 0.44 to 0.55 per eV per atom.", "Spin–orbit coupling takes the ground state's largest spin moment from 0.19 to 0.06 μB."]}, "run_times": {"this_property": ["r²SCAN relaxation in a fixed cell, 9 runs (12 atoms, 500 k-points, spin-polarised): from 20 s to 36 s (both of those: 2 steps) on 16 vCPUs (AMD EPYC), summing to 4.3 min."]}}